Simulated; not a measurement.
{"subject": "A step of wet etching: the Ga–N bond of GaCl₂(H₂O)–NHGa(OH)₂(H₂O), attacked in water by H₃O⁺ (hydrolysis), with 3 further water molecules", "context": "The cluster is a free molecule that stands for one site of GaN, with no lattice to hold it. A metal starts with at most four neighbours here, fewer than it has in many solids, and so may react far more easily than its film. Its levels include its uptake of water, which is taken to be fast, so they aren't like for like with a nonmetal's. It can take up only the case's own few waters, which it shares with any second metal, so it may still have too few. The etchant is met in acid baths. Clusters and etchants are crossed systematically, so this needn't be a workable etch, and one step's rate isn't a film's etch rate.", "cluster_smiles": "[OH][Ga]([OH])(<-[OH2])[NH:2][Ga:1](<-[OH2])([Cl])[Cl]", "etchant_smiles": "[OH3+:3]", "numbered_atoms": "1 is the centre, 2 leaves it, and 3 or an atom like it attacks. Protons on N, O, S and halogens are free to move, so the names are of the starting forms.", "total_charge": 1, "method": {"search": "A learned potential (OrbMol-v2), with a correction for the solvent that we fitted to DFT, searched at random for the complexes, intermediates and saddles, with protons passing directly or by way of the other molecules. It kept only paths on which the named etchant breaks the named bond, though a water may bind the centre too, and which leave the cluster's other bonds whole. So an attack by another of the molecules, on another bond or on a capping group may be faster. It also left out structures with a further bridge to a metal, which can be much lower. Most of that search ran on a quicker network that we taught to copy the potential, which then refined the lowest. A second search tried more of the waters on each metal, and other ways of sharing them and their protons, at the minima and saddles of the likelier paths, and a third did so again at those that then seemed to decide the barrier. DFT converged those that seemed clearly lower, and ωB97M-V chose among them. B3LYP-D4 binds each of a metal's ligands about 10 kJ/mol more weakly than ωB97M-V. That, and its liking for H₃O⁺, were then allowed for in choosing those forms, the paths and the side wells. All structures are closed shells, so no path by way of radicals, or of the solid's own electrons and holes, was searched.", "structures_and_vibrations": "B3LYP-D4 in PySCF, in a C-PCM continuum of water with SMD's radii (but at least 2 Å for metals), then converged the lowest candidates, followed each saddle downhill to both its ends by relaxations in short steps, and gave the vibrations, by differences of its forces. Its basis is def2-SVP on H to F, and def2-TZVP on heavier atoms without the main groups' f functions, with diffuse functions on N, chalcogens and halogens. Every structure, vibration and energy here is from DFT or beyond. ", "energies": "Final energies are single points by PySCF, in the def2-TZVPD basis with density fitting, in SMD's continuum of water at 25 °C, with SMD18's radii for Br and I and at least 2 Å for each metal. Elements past Kr have def2's scalar-relativistic core potentials, and there is no other relativity, no spin–orbit coupling and no counterpoise correction. The second continuum is C-PCM, with 1.2 times the van der Waals radii (1.32 Å for H, and at least 2.4 Å for metals) and no surface tensions. The values in a vacuum are on the same structures. There most ions with two or more negative charges don't bind their last electrons, which only the basis holds in. CCSD(T) is a composite estimate of its basis limit in a vacuum, with ωB97M-V's solvation energy added: Hartree–Fock in quadruple zeta, MP2's correlation extrapolated from triple and quadruple zeta (both by PySCF), and Psi4's DLPNO-CCSD(T) less its local MP2 in triple zeta, with its normal cut-offs, but for a tight one on pairs and looser ones on triples. The bases are jun-cc-pV(n+d)Z for H, B to F and Al to Cl, cc-pwCVnZ for the d block, and aug-cc-pwCVnZ less its highest diffuse shell for the heavier p block, with core potentials from Cu on. The d block's outer cores and the heavier p block's d shells are correlated, and other cores are frozen. On 14 small reactions of ours, the local approximation was 0.014 eV (0.6% of their mean size) from canonical CCSD(T) on average, and at most 0.04 eV (3%), and bound every complex a little too weakly.", "charges_and_bond_orders": "Charges, Wiberg's bond orders (both in intrinsic atomic orbitals) and frontier levels are ωB97M-V's in SMD. Atoms are numbered by their lines in that point's own structure, and angles are in degrees.", "free_energies": "A free energy adds to each method's energy the zero-point and thermal terms of a rigid rotor and harmonic oscillator, with Grimme's free-rotor entropy for soft modes, at 1 mol/L. Each state is the lowest arrangement that was found for it, with no symmetry number or entropy of conformers, so values are for one bond. Changes of conformer and of hydrogen bonds, the moves of protons away from an intermediate's centre or within the reactants' and products' complexes, and a metal's uptake of water are all taken to be fast.", "barriers_and_rates": "The barrier is the largest rise in free energy along the path, from the separate reactants, their complex, or any intermediate that is reached before that rise's top. B3LYP-D4, with estimated thermal terms, judges which minima off the path are so reached. But where such a minimum seemed deep enough to raise the barrier, and its way in lay within about 30 kJ/mol of that top, ωB97M-V at 25 °C settles it for all methods. Every method's barrier is along the path that is lowest by ωB97M-V, which needn't be its own lowest. Rates are Eyring's, with no tunnelling or recrossing. The continuum is that of pure water at 25 °C at every temperature, which is a rough stand-in for a hot or concentrated bath, and its own entropy is counted in the energy. Bringing molecules together costs a gas's entropy here, so a barrier from the separate reactants probably grows too fast with temperature, by roughly 15 kJ/mol in 100 K, and these rates give no reliable activation energy."}, "known_errors": "These calculations missed their check against measurements, in every method. On 31 measured rates of molecules in water, ωB97M-V's barriers are 13 kJ/mol (17%) off on average, which is over a hundredfold in rate. It orders 49 of 53 clearly different pairs of molecules' rates rightly, but its differences are about as far off as the measured ones are large. Against 19 etch rates of Si, Ge and their compounds, each taken as one site's barrier, it's 27 kJ/mol (30%) off, and orders only 16 of 21 clear pairs rightly, so it doesn't predict selectivities. Its 22 activation energies are 30 kJ/mol (51%) too low on average. No molecule tested an oxidation, fluoride's attack on Si, or any bond of Si or Ge but Si–O, and nothing tested HfO₂, ZrO₂, a low-k film or any III–V compound but AlN. For metals, ωB97M-V's barriers are 15 kJ/mol (29%) too low on average for eight exchanges on dissolved Al and Ga. Against nine etch rates of metals' oxides they are 44 (54%) too low, and order only 8 of 14 clear pairs rightly. Water's own path also runs in such a bath, so a barrier above water's doesn't mean that this etchant slows the step. In our own tests, three new searches in place of the one, with an earlier and less thorough way of following them up, moved 102 barriers by 4 kJ/mol (6%) on average, 13 of them by over 10, and by at most 26. Converging and vibrating the structures again in a triple-zeta basis on every atom moved 21 smaller cases' barriers by 1.2 kJ/mol (1.4%) on average, and by at most 4. The forces leave out the grid's response. Adding it, on a finer grid, moved 34 structures' free energies by 0.3 kJ/mol on average (0.4% of a typical barrier), and by at most 3.", "separate_reactants": {"about": "The zero of every level is the cluster alone at 1 mol/L, and the etchant together with its waters at 1 mol/L, each in the continuum. The cluster's form has NH₂(Ga)(Ga) and OH(Ga) in place of the named form's NH(Ga)(Ga) and OH₂(Ga), since none was found that is clearly lower by ωB97M-V. Its metal has taken up no more water there, so the other levels include any that it then binds.", "cluster": {"centre": "Ga6", "centre's_charge": 1.06, "centre's_neighbours": [{"atoms": "Ga6–N5", "group": "NH₂(Ga), which leaves", "length_ang": 1.967, "bond_order": 0.54, "charge": -0.95, "hydrogen_bonds_accepted": 0}, {"atoms": "Ga6–O7", "group": "OH", "length_ang": 1.862, "bond_order": 0.61, "charge": -0.86, "hydrogen_bonds_accepted": 1, "angle_from_the_leaving_atom": 102}, {"atoms": "Ga6–Cl8", "group": "Cl", "length_ang": 2.211, "bond_order": 0.84, "charge": -0.42, "hydrogen_bonds_accepted": 0, "angle_from_the_leaving_atom": 110}, {"atoms": "Ga6–Cl9", "group": "Cl", "length_ang": 2.213, "bond_order": 0.82, "charge": -0.42, "hydrogen_bonds_accepted": 0, "angle_from_the_leaving_atom": 109}], "highest_filled_eV": -10.791, "lowest_empty_eV": 0.265}, "etchant_with_its_waters": {"molecules": "H₃O⁺ + 3 H₂O", "highest_filled_eV": -12.24, "imaginary_modes_counted_as_real_per_cm": ["30i"]}}, "mechanism": "hydrolysis, in which the metal's uptake of water isn't counted as a step of its own", "lowest_path_found": [{"point": "the reactants' complex", "molecules": "Ga₂H₁₀NO₅Cl₂⁺ + 3 H₂O", "free_energy_at_25_C_kJ_per_mol": {"ωB97M-V": -13.3, "PBE0-D3(BJ)": -8.9, "r²SCAN-D4": -15.8, "LC-ωPBE-D3(BJ)": -5.2, "ωB97M-V in C-PCM": -18.9}, "energy_without_thermal_terms_by_ωB97M-V_kJ_per_mol": -96.3, "centre": "Ga6", "centre's_charge": 1.05, "centre's_neighbours": [{"atoms": "Ga6–N5", "group": "NH₂(Ga), which leaves", "length_ang": 1.968, "bond_order": 0.53, "charge": -0.95, "hydrogen_bonds_accepted": 0}, {"atoms": "Ga6–Cl8", "group": "Cl", "length_ang": 2.211, "bond_order": 0.83, "charge": -0.42, "hydrogen_bonds_accepted": 0, "angle_from_the_leaving_atom": 108}, {"atoms": "Ga6–Cl9", "group": "Cl", "length_ang": 2.211, "bond_order": 0.85, "charge": -0.41, "hydrogen_bonds_accepted": 0, "angle_from_the_leaving_atom": 110}, {"atoms": "Ga6–O11", "group": "OH", "length_ang": 1.865, "bond_order": 0.59, "charge": -0.84, "hydrogen_bonds_accepted": 2, "angle_from_the_leaving_atom": 103}], "imaginary_modes_counted_as_real_per_cm": ["46i"]}, {"point": "saddle 1", "what": "Between the two ends of its descents, Ga6–N5 breaks.", "unstable_mode_per_cm": "58i", "that_mode_mostly_changes": ["N5–Ga6"], "free_energy_at_25_C_kJ_per_mol": {"ωB97M-V": 57.9, "PBE0-D3(BJ)": 68.1, "r²SCAN-D4": 54.5, "LC-ωPBE-D3(BJ)": 72.3, "ωB97M-V in C-PCM": 50.6}, "energy_without_thermal_terms_by_ωB97M-V_kJ_per_mol": -21.5, "centre": "Ga6", "centre's_charge": 1.05, "centre's_neighbours": [{"atoms": "Ga6–N5", "group": "NH₂(Ga), which leaves", "length_ang": 3.279, "bond_order": 0.06, "charge": -0.99, "hydrogen_bonds_accepted": 0}, {"atoms": "Ga6–O7", "group": "OH", "length_ang": 1.878, "bond_order": 0.56, "charge": -0.82, "hydrogen_bonds_accepted": 2, "angle_from_the_leaving_atom": 75}, {"atoms": "Ga6–Cl8", "group": "Cl", "length_ang": 2.214, "bond_order": 0.81, "charge": -0.43, "hydrogen_bonds_accepted": 0, "angle_from_the_leaving_atom": 79}, {"atoms": "Ga6–Cl9", "group": "Cl", "length_ang": 2.249, "bond_order": 0.78, "charge": -0.46, "hydrogen_bonds_accepted": 0, "angle_from_the_leaving_atom": 173}, {"atoms": "Ga6–O13", "group": "OH", "length_ang": 1.861, "bond_order": 0.62, "charge": -0.86, "hydrogen_bonds_accepted": 1, "angle_from_the_leaving_atom": 69}]}, {"point": "the products' complex", "molecules": "GaH₁₂NO₅²⁺ + GaH₂O₂Cl₂⁻ + H₂O", "free_energy_at_25_C_kJ_per_mol": {"ωB97M-V": -40.8, "PBE0-D3(BJ)": -28.7, "r²SCAN-D4": -47.2, "LC-ωPBE-D3(BJ)": -28.3, "ωB97M-V in C-PCM": -45.1}, "energy_without_thermal_terms_by_ωB97M-V_kJ_per_mol": -125.5, "centre": "Ga6", "centre's_charge": 1.07, "centre's_neighbours": [{"atoms": "Ga6–N5", "group": "NH₃(Ga), which leaves", "length_ang": 5.972, "bond_order": 0, "charge": -0.77, "hydrogen_bonds_accepted": 0}, {"atoms": "Ga6–O7", "group": "OH", "length_ang": 1.863, "bond_order": 0.58, "charge": -0.84, "hydrogen_bonds_accepted": 2}, {"atoms": "Ga6–Cl8", "group": "Cl", "length_ang": 2.217, "bond_order": 0.82, "charge": -0.43, "hydrogen_bonds_accepted": 0}, {"atoms": "Ga6–Cl9", "group": "Cl", "length_ang": 2.22, "bond_order": 0.81, "charge": -0.44, "hydrogen_bonds_accepted": 0}, {"atoms": "Ga6–O11", "group": "OH", "length_ang": 1.863, "bond_order": 0.59, "charge": -0.83, "hydrogen_bonds_accepted": 2}]}], "barrier": {"at_25_C_kJ_per_mol": {"ωB97M-V": 71.2, "PBE0-D3(BJ)": 77.0, "r²SCAN-D4": 70.4, "LC-ωPBE-D3(BJ)": 77.5, "ωB97M-V in C-PCM": 69.5}, "range_over_the_methods_kJ_per_mol": 8.0, "that_range_as_percent_of_ωB97M-V's_barrier": 11, "by_ωB97M-V_it_runs": "from the reactants' complex to saddle 1", "its_parts_by_ωB97M-V_kJ_per_mol": {"energy_in_a_vacuum": 155.6, "the_continuum": -80.9, "zero_point_energy": -5.6, "thermal_enthalpy": -1.7, "minus_T_times_entropy": 3.7}, "the_same_rise_by_the_structures'_B3LYP-D4_kJ_per_mol": 79.1}, "rates": [{"celsius": 25, "barrier_by_ωB97M-V_kJ_per_mol": 71.2, "log10_of_the_rate_per_second_with_1_mol_per_L_of_etchant": {"ωB97M-V": 0.3, "PBE0-D3(BJ)": -0.7, "r²SCAN-D4": 0.5, "LC-ωPBE-D3(BJ)": -0.8, "ωB97M-V in C-PCM": 0.6}}, {"celsius": 80, "barrier_by_ωB97M-V_kJ_per_mol": 71.7, "log10_of_the_rate_per_second_with_1_mol_per_L_of_etchant": {"ωB97M-V": 2.3, "PBE0-D3(BJ)": 1.0, "r²SCAN-D4": 2.4, "LC-ωPBE-D3(BJ)": 0.4, "ωB97M-V in C-PCM": 2.5}}, {"celsius": 160, "barrier_by_ωB97M-V_kJ_per_mol": 87.8, "log10_of_the_rate_per_second_with_1_mol_per_L_of_etchant": {"ωB97M-V": 2.4, "PBE0-D3(BJ)": 1.1, "r²SCAN-D4": 2.8, "LC-ωPBE-D3(BJ)": 0.6, "ωB97M-V in C-PCM": 3.2}}], "net_reaction": {"about": "That bond's reaction with the neutral reagent, between separate molecules in the continuum with no explicit water, each at 1 mol/L but for water, which is pure. The form of [OH][Ga]([OH])(<-[OH2])[NH][Ga](<-[OH2])([Cl])[Cl] that is used has NH₂(Ga)(Ga) and OH(Ga) in place of the named form's NH(Ga)(Ga) and OH₂(Ga), since none was found that is clearly lower by ωB97M-V. The form of [NH2][Ga]([OH])([OH])<-[OH2] that is used has NH₃(Ga) and OH(Ga) in place of the named form's NH₂(Ga) and OH₂(Ga), since none was found that is clearly lower by ωB97M-V. Against eight measured equilibria, ωB97M-V's net reactions are 28 kJ/mol (109%) too favourable for the four in which HF replaces a borate's OH, and 6 (47%) off on average for the rest.", "smiles": "O + [OH][Ga]([OH])(<-[OH2])[NH][Ga](<-[OH2])([Cl])[Cl] >> [NH2][Ga]([OH])([OH])<-[OH2] + [OH][Ga](<-[OH2])([Cl])[Cl]", "free_energy_at_25_C_kJ_per_mol": {"ωB97M-V": -2.2, "PBE0-D3(BJ)": 5.1, "r²SCAN-D4": -0.3, "LC-ωPBE-D3(BJ)": 2.7, "CCSD(T)": -3.7, "ωB97M-V in C-PCM": 2.7}, "energy_without_thermal_terms_by_ωB97M-V_kJ_per_mol": 25.1}, "starts_in_the_search": 12332, "series": ["MCl₂(H₂O)–NHM(OH)₂(H₂O), in which what changes is the element M", "GaCl₂(H₂O)–NHGa(OH)₂(H₂O) with each etchant"], "structures_ang": {"the separate cluster": ["O -0.806 2.817 0.731", "Ga -0.280 1.371 -0.249", "O -0.263 1.582 -2.064", "O 1.573 0.936 0.286", "N -1.221 -0.248 0.352", "Ga -0.305 -1.973 0.116", "O 1.441 -1.564 0.618", "Cl -1.197 -3.506 1.437", "Cl -0.451 -2.572 -2.010", "H -0.575 3.653 0.298", "H -0.007 0.766 -2.522", "H -2.130 -0.288 -0.125", "H 1.878 1.396 1.087", "H -1.442 -0.135 1.349", "H 2.116 -2.152 0.248", "H 1.670 -0.081 0.448"], "the reactants' complex": ["O 0.151 2.722 -0.584", "Ga 0.055 0.971 -0.026", "O 2.049 0.944 0.580", "O 0.477 -0.433 -1.296", "N -0.435 0.371 1.782", "Ga 0.253 -1.353 2.432", "O -1.886 -1.484 -2.015", "Cl -0.858 -2.972 1.416", "Cl 0.038 -1.489 4.629", "O -1.911 0.873 -0.627", "O 2.043 -1.329 1.908", "O 2.335 -2.108 -0.648", "O -2.110 3.196 -1.943", "H 1.005 3.138 -0.402", "H 2.698 0.998 -0.140", "H -0.306 -0.938 -1.639", "H 1.210 -1.104 -1.061", "H -0.115 1.089 2.443", "H -2.179 -2.308 -1.594", "H -2.146 -1.557 -2.948", "H -2.136 0.066 -1.147", "H -1.227 3.291 -1.505", "H -1.458 0.370 1.852", "H 2.674 -1.588 2.597", "H -2.172 1.668 -1.171", "H 2.309 -1.984 0.336", "H 2.062 -3.026 -0.803", "H 2.257 0.114 1.103", "H -2.679 3.861 -1.527"], "saddle 1": ["O 0.813 1.606 1.244", "Ga -0.231 0.943 -0.381", "O -1.469 0.341 -1.901", "O -1.015 -0.448 0.783", "N 1.275 0.491 -1.348", "Ga 0.851 -2.761 -1.368", "O 0.706 -2.277 0.441", "Cl 2.934 -2.584 -2.095", "Cl 0.300 -4.941 -1.418", "O 2.220 -0.513 1.908", "O -1.343 3.006 2.401", "O -1.356 2.536 -0.169", "O -0.388 -1.911 -2.466", "H 0.258 1.959 1.970", "H -1.123 -0.584 -2.173", "H -0.392 -1.268 0.709", "H -1.899 -0.743 0.507", "H 1.207 0.528 -2.362", "H 3.133 -0.455 1.588", "H 0.600 -3.062 1.001", "H 1.381 0.853 1.601", "H 2.158 0.904 -1.054", "H 1.780 -1.187 1.333", "H -2.050 2.612 2.938", "H -1.252 3.918 2.721", "H -1.499 2.816 0.789", "H -2.217 2.535 -0.622", "H -2.410 0.240 -1.682", "H -0.972 -2.553 -2.896"], "the products' complex": ["O -1.026 -0.955 2.866", "Ga -0.907 -0.152 1.180", "O -0.950 0.649 -0.676", "O -0.692 -1.981 0.220", "N -1.131 1.743 1.933", "Ga 1.920 -1.085 -2.353", "O 0.073 -1.258 -2.181", "Cl 2.475 -0.378 -4.379", "Cl 2.907 -3.021 -1.901", "O 1.126 0.069 1.229", "O 2.361 0.183 -1.061", "O -2.971 -0.382 0.830", "O 0.898 2.480 -1.153", "H -1.103 -1.918 2.812", "H -0.332 1.430 -0.800", "H -0.047 -2.555 0.665", "H -0.378 -1.883 -0.728", "H -2.101 2.068 1.895", "H -0.367 -1.650 -2.951", "H -0.843 1.772 2.916", "H 3.319 0.274 -0.941", "H 1.555 -0.592 1.795", "H -0.658 -0.004 -1.374", "H 1.623 0.069 0.346", "H -0.562 2.432 1.432", "H -3.502 -0.453 1.641", "H -3.387 0.312 0.291", "H 1.132 3.038 -0.396", "H 1.568 1.751 -1.157"]}, "run_times": ["search by a learned potential (OrbMol-v2) plus a model of solvation (29 atoms): 574 s on 32 vCPUs (AMD EPYC).", "convergence of saddles, with the descents to their ends, by B3LYP-D4 in C-PCM water, in PySCF, 2 runs (29 atoms): 457 to 983 s each on 16 vCPUs (AMD EPYC).", "relaxation of the lowest candidates by B3LYP-D4 in C-PCM water, in PySCF, 3 runs (29 atoms): 416 to 968 s each on 16 vCPUs (AMD EPYC, Intel Xeon).", "search by a learned potential (OrbMol-v2) plus a model of solvation, 10 runs (11 to 29 atoms): 32 to 1,480 s each on 16 vCPUs (AMD EPYC, Intel Xeon).", "vibrations by B3LYP-D4 in C-PCM water, in PySCF, 5 runs (29 atoms): 873 to 1,206 s each on 32 vCPUs (AMD EPYC, Intel Xeon).", "def2-TZVPD single points in PySCF, in four functionals in SMD water, and in ωB97M-V also in C-PCM and a vacuum, 5 runs (29 atoms): 915 to 999 s each on 8 vCPUs (AMD EPYC, Intel Xeon).", "relaxation of the lowest candidates by B3LYP-D4 in C-PCM water, in PySCF (16 atoms): 287 s on 8 vCPUs (AMD EPYC).", "vibrations by B3LYP-D4 in C-PCM water, in PySCF (16 atoms): 391 s on 16 vCPUs (AMD EPYC).", "relaxation of the lowest candidates by B3LYP-D4 in C-PCM water, in PySCF, 4 runs (3 to 13 atoms): 17 to 157 s each on 4 vCPUs (AMD EPYC, Intel Xeon).", "vibrations by B3LYP-D4 in C-PCM water, in PySCF, 4 runs (3 to 13 atoms): 7 to 186 s each on 4 vCPUs (AMD EPYC, Intel Xeon).", "search by a learned potential (OrbMol-v2) plus a model of solvation, 2 runs (3 to 8 atoms): 10 to 155 s each on 4 vCPUs (AMD EPYC).", "def2-TZVPD single points in PySCF, in four functionals in SMD water, and in ωB97M-V also in C-PCM and a vacuum, 5 runs (3 to 16 atoms): 18 to 517 s each on 4 vCPUs (AMD EPYC)."]}